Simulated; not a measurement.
{"formula": "Pt2Bi3", "space_group": "R-3c", "property": "optical response and colour of a metal", "method": {"name": "r²SCAN+rVV10", "program": "dft", "known_error": "In our tests on 21 metals, its reflectance near 633 nm missed the measured one by 4 percentage points in the median, but by 19 to 28 in copper, TiN and AuAl₂, and in an earlier test by 38 in VN."}, "notes": ["The spectrum is that of independent particles, without local fields or spin–orbit coupling. The free electrons' damping isn't calculated, but taken as 0.1 eV. The transitions between bands are smeared by 0.1 eV, and their lifetimes, which would smooth peaks and dips, are left out.", "A reflectance is a flat surface's at normal incidence, and the colour is that of its mirror reflection in daylight. They and ε are means over polarisations. The film is free-standing and has that mean ε, and the sunlight is AM1.5G. The sphere is far smaller than the wavelength, and a value for a range is a mean over photon energy.", "The lowest plasmon is taken as the first energy at which ε₁ rises through zero with an ε₂ under 2, or under 5 if that zero is sharp. The strongest peak of energy loss can lie far higher. Over 8 eV ε₁ often grazes zero, so the plasmon can be many eV wide, and another zero could have counted. Its energy hasn't been tested against measurement."], "values": {"unscreened_plasma_energy_of_free_electrons_eV": 4.02, "least_unscreened_plasma_energy_over_polarisations_eV": 3.92, "polarisation_of_plasmon_and_onset": "none, as they are those of the mean ε", "lowest_plasmon_eV": 11.12, "interband_onset_eV": null, "reflectance_percent": {"450 nm": 59, "550 nm": 62, "633 nm": 66, "650 nm": 67}, "permittivity_at_633_nm": {"ε1": -11, "ε2": 24}, "interband_ε2": {"0.5 eV": 93, "0.75 eV": 73, "1 eV": 56, "1.25 eV": 42, "1.5 eV": 38, "2 eV": 23, "3 eV": 14, "5 eV": 5.6}, "plasmonic_quality_−ε1/ε2_at_633_nm": 0.46, "colour_CIELAB": {"L*": 83, "a*": 1, "b*": 3, "C*": 3}, "sunlight_absorbed_by_an_opaque_piece_percent": 33, "daylight_through_a_10_nm_film_percent": 20, "width_of_hyperbolic_range_eV": 0.0, "absorption_of_a_small_sphere_in_water_um2_per_um3": {"400 to 700 nm": 14, "700 to 1350 nm": 3.5}, "mean_interband_ε2_from_800_to_2500_nm": 59}, "structure": {"cell": {"a": 7.241, "c": 16.891}, "sites": [["Pt", "12c", 0, 0, 0.1574], ["Bi", "18e", 0.3261, 0, 0.25]], "relaxed_in": "r²SCAN+rVV10", "starting_structure": "a calculated one from the Alexandria database"}, "ground_state": {"method": "r²SCAN+rVV10", "program": "dft", "energy_above_hull_meV_per_atom": 78, "magnetic_order": "none"}, "notes_on_the_results": {"notes": ["The free electrons' plasma energy is 4.02 eV (3.9 across c and 4.2 along c). With the transitions between bands, the lowest plasmon lies at 11.12 eV, where the mean ε₁ rises through zero and ε₂, with the free electrons' part, is 1.8.", "The mean ε₂ of the transitions between bands is already over 1 at 0.3 eV, the lowest energy that is looked at, so no onset is given. A clear window, in which it stays under 1 just above the plasmon, is looked for only where the plasmon lies under 5 eV.", "At 633 nm, depending on the polarisation, it reflects 69% across c and 61% along c, a contrast of 8 points.", "The absorption of a small sphere of it in water has no strong, clear peak between 0.5 and 5 eV, but rises to 96 μm² per μm³ by 5 eV. The sphere's plasmon needs ε₁ near −3.5 and a small ε₂.", "From 0.45 eV to 0.56 eV, ε₁ is negative for one polarisation and positive for another. But to count as hyperbolic it has to be larger in size than ε₂ in both, and no such range is 0.05 eV wide. Within that stretch it comes nearest at 0.49 eV, where ε is 7.0 + 119i across c and −37 + 79i along c."]}, "run_times": {"this_property": ["r²SCAN+rVV10 single point with independent-particle optics (10 atoms, 6×6×6 k-mesh, 173 bands, k·p interpolation between the k-points): 1.8 min on 4 vCPUs (Intel Xeon)."]}}